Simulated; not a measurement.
{"formula": "LiYF4", "space_group": "I4_1/a", "property": "the optical frequencies, with the atoms that move in each", "method": {"name": "lattice dynamics at Γ, starting from the crystal as relaxed in r²SCAN+rVV10", "program": "our DFT code", "run_in": "r²SCAN+rVV10", "as_run": ["Our DFT code calculated the vibrations at Γ from displacements in r²SCAN+rVV10, for the relaxed crystal."], "in_general": "The harmonic frequencies at the zone centre of the primitive cell are calculated in the ground state's own method and magnetic order, for a metal or an insulator. They leave out the longitudinal shift, anharmonicity and the rest of the zone, so they can't show that a crystal is stable. Against 15 or more crystals' measurements, r²SCAN's and HSE06's highest frequency was typically 2 or 3% off, more if soft. Our DFT code gives the force constants, or VASP the forces on displaced atoms, from which our own scripts take them. The scripts impose the crystal's symmetry and the acoustic sum rule, and find the modes."}, "notes": ["Our DFT code calculated the vibrations at Γ from displacements in r²SCAN+rVV10, for the relaxed crystal."], "values": {"lowest_optical_vibration_at_Γ_in_cm⁻¹": 139, "highest_vibration_at_Γ_without_the_longitudinal_shift_in_cm⁻¹": 490}, "structure": {"origin_choice": 2, "cell": {"a": 5.132, "c": 10.703}, "sites": [["Li", "4a", 0, 0.25, 0.125], ["Y", "4b", 0, 0.25, 0.625], ["F", "16f", 0.1634, 0.0293, 0.7938]], "relaxed_in": "r²SCAN+rVV10", "starting_structure": "a measured one from the Crystallography Open Database"}, "notes_on_the_results": {"notes": ["Optical vibrations at Γ in cm⁻¹, each with the element that has the largest share of its kinetic energy: 139 (×2, 89% F), 150 (×2, 64% F), 151 (100% F), 176 (60% F), 201 (83% F), 201 (×2, 55% Y), 238 (100% F), 243 (49% Y), 257 (41% F), 269 (100% F), 299 (×2, 78% F), 328 (×2, 95% F), 333 (×2, 77% F), 336 (72% F), 366 (100% F), 372 (79% F), 376 (×2, 68% F), 382 (83% F), 385 (53% F), 436 (100% F), 447 (60% Li), 453 (100% F), 468 (×2, 87% Li), 490 (×2, 68% Li). In a polar crystal these are the transverse frequencies.", "Each element's frequency in cm⁻¹, if one of its atoms moved in every primitive cell, all in step, with the other atoms held, as a root mean square over sites and directions: Li 419, Y 218 and F 307. The root mean square of all the frequencies at Γ, with the three acoustic ones as zero, is 316 cm⁻¹."]}, "run_times": {"this_calculation": ["Our DFT code, r²SCAN+rVV10 finite-difference Γ-point phonons with their ground state (12 atoms, 75 k-points): 9.2 min on 16 vCPUs (AMD EPYC)."]}}